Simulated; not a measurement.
{"film": "amorphous InGaZnO₄ of low density (5.53 g/cm³)", "defect": "one added H", "series": "Added H atoms in amorphous InGaZnO₄ of low density (5.53 g/cm³), from site to site", "method": "Plane-wave PAW DFT in our DFT code, at the one k-point (¼, ¼, ¼) and at the film's own fixed lattice. r²SCAN found the structures, with the middle of a smooth cutoff at 330 eV in the searches and then at 540 eV. HSE06, DD-PBE0 and HISS are single points at those structures, at 510 eV. DD-PBE0 has 1/ε∞ = 0.292 of exact exchange, by the film's calculated ε∞, and HISS is a double range-separated hybrid. An even number of electrons was relaxed without spin, and then tested for a lower magnetic state in r²SCAN, but in the hybrids only at saddles with a narrow gap. \"HSE06, relaxed\" is no single point, but has each structure converged again in HSE06. At each charge DFT relaxed starting structures about the site, and for a full shell that stayed there a learned potential proposed more. The lowest form at the site was taken, which needn't be the lowest in the cell. Where hops were searched, it then settled, step by step, into any lower minimum that it reaches with its electrons kept, either over less than 0.2 eV or, if that minimum is no hop away, by a way no higher than its lowest hop. Values are for the settled form unless they say otherwise. H was searched throughout one sphere, of radius 3.5 Å about an O, so its forms lie at different places. At +1 it's a hydroxyl. At −1 it was searched as H⁻ on metal, and separately as a hydroxyl beside two electrons that metals trap within 4.2 Å of the H, and a level takes the lower of those in each method unless it says otherwise. That second search mostly began by drawing two metals together as the O between them made way. It had no learned potential, hops or settling, so how fast its form arises is unknown, and charge 0 wasn't started from it. A hop moves an O or H by over 1.5 Å to another site, or changes what an H is bonded to. It keeps any trapped electrons at every minimum and saddle on its way, and in r²SCAN has a barrier back of at least 0.15 eV. Its barrier is r²SCAN's highest saddle over the start, with no zero-point energy or correction for images. Where it has several, those within 0.1 eV of that one were tested too, and some lower ones, as where its prefactor is large. Its rate adds the waiting time over any of them that lengthens the wait by a quarter or more in some method. An untested one may still be the slowest. A rate is along that one way, and counts no time in any minimum but the start. A hop's end may fall further. A single hop may be undone, so these aren't the activation energies of diffusion. Climbing-image nudged elastic bands (NEBs) ran towards the likeliest neighbouring minima. A saddle was sought at each hump, and any that converged was relaxed down both sides, until saddles, or NEBs with no hump, joined the two ends, or a few rounds had run. The lowest hops found are given, with each sort of end in turn. Rates are from harmonic transition-state theory with quantum modes and no thermal expansion, times Skodje and Truhlar's tunnelling factor for a parabolic barrier. A prefactor is one saddle's rate divided by exp(−barrier/kT), so it includes the zero-point energy, which the barrier leaves out. Every method's rate has r²SCAN's prefactor, in which any other mode within 15 cm⁻¹ of zero counts as 15. The modes are the whole cell's, at the lower cutoff. Structures and charges are r²SCAN's. In, Ga and Zn count as bonded to O within 2.65, 2.35 and 2.5 Å, and to H within 2.45, 2.2 and 2.25. A bond to O is broken or made if it passes that by 0.15 Å on both sides. Coordinates are in Å from the O, the vacant site, the H or the middle of two H.", "film's_making": "The film is modelled by 8 cubic, periodic and stoichiometric cells of 168 atoms, with no surface and no hydrogen of their own. A learned potential cooled each from a melt, at 10 K/ps from 1,900 to 700 K, in a swollen box that it then released, which left it less dense, with wider voids. r²SCAN relaxed the cells to zero pressure, though a cube keeps a shear stress of about 1 GPa, and aged them: it put a vacancy (neutral, and +2) or a proton at each O, or a hydride beside each metal atom, relaxed, undid that and relaxed again, and kept any form that was over 0.04 eV lower with no O–O or metal–metal bond. A wider search can still find lower ones. A sputtered or ALD film isn't made so, and its structure may differ.", "known_errors": "At 34 sites r²SCAN's search was repeated with twice the effort and another seed. Of their 50 lowest barriers, 37 stayed within 0.05 eV. The rest moved by a median of 24%, and three several-fold, mostly as the defect began in another form. At the full cutoff and with opposite finite differences, 12 hops' r²SCAN prefactors moved by 0.08 of a decade (root mean square; 20%), but the harmonic approximation itself wasn't tested. Converged again in cells eight times as large, in r²SCAN at the lower cutoff, 61 barriers moved by 0.10 eV (root mean square; 12% of their mean), and most where the defect rearranges the film widely. Nine more had saddles whose filled level lay over r²SCAN's conduction edge or within 0.3 eV of it, and at least four of those ionised. Even with their electrons kept at the defect, the nine fell by 25% on average (17% in HSE06 at those structures), and two by over 75%. At the same structures, 31 r²SCAN barriers differed in VASP by 0.05 eV (root mean square; 6%). Against the RPA at the same structures, 36 barriers of defects with H were on average 12% lower in r²SCAN, and 7 to 8% in HSE06 and DD-PBE0, while HISS's scattered by 12%. For 24 of bare vacancies, the root mean square difference was 5% in HSE06 and DD-PBE0, 10% in r²SCAN and 14% in HISS. ", "lab_check": "We found no measurement of single hops in a film, or of H⁻'s, so only H⁺'s long-range diffusion was tested. For H⁺ in crystalline In₂O₃, HSE06's diffusivity at 450 °C was 6 times the measured one, within our bar of 30 times, but its activation energy was 44% (0.21 eV) too high, which misses our bar of 25%. In amorphous InGaZnO₄, HSE06's diffusivity (a geometric mean of eight cells) was off from four measured ones by a factor of 12 (from the logarithms' root mean square), within the bar of 30, being about 12 times too low at 100 °C and 19 times too high at 400. Its activation energy was 54% (0.44 eV) over the slope through those four, which misses the bar of 25%, and the other methods' were 46 to 68% over. The search was widened after the first comparison, in which HSE06 had a factor of 14 and 61%. The four are from one study, by way of a later paper's figure, of films rich in H whose ratio we took to be 1:1:1, and don't lie on one line: deuterium's slope up to 200 °C is 0.89 eV, and H's from 300 °C is 1.29. In crystalline ZnO, where we set no bar as measured slopes disagree, HSE06's diffusivity at 300 °C was about 85 times two measured ones, which traps may lower. Models of films' anneals and transistors' drift that were built on like calculations have missed their tests against measurements.", "cell": {"atoms": "In24 Ga24 Zn24 O96", "side_Å": 13.09, "film's_density_g/cm³": 5.53}, "site": "cell 5, site 152, an O that was chosen at random, apart from its cell's others", "charges": [{"charge": "+1", "start": {"hydrogen_is": "a hydroxyl", "hydrogen": [{"nearest_O_Å": 0.967, "next_O_Å": 2.45, "between_those_O_Å": 2.81, "nearest_O's_metals": "Zn at 2.05 Å (5 O), In at 2.22 Å (6 O), In at 2.25 Å (6 O)", "Bader_charge_e": 0.59}]}, "search": "28 relaxations at neighbouring places, 37 NEBs and 41 saddles, after pooling with another search in this cell", "hops": [{"hop": "the proton moves to another O", "saddles_on_the_way": 1, "H_moves_Å": [1.51], "film's_change": {"furthest_move": "O by 0.67 Å", "move_over_0.5_Å": "1 O", "bonds_broken": "1 In–O and 1 Zn–O"}, "saddle": {"its_unstable_mode_moves_most": "H", "hydrogen": [{"nearest_O_Å": 1.218, "next_O_Å": 1.23, "between_those_O_Å": 2.38, "nearest_O's_metals": "Zn at 1.99 Å (5 O), In at 2.14 Å (6 O), In at 2.30 Å (6 O)", "Bader_charge_e": 0.61}], "atoms_within_3.5_Å_of_the_moving_H_xyz": "H 0.00 0.00 0.00; O 1.05 0.57 0.24; O -0.65 -1.00 -0.32; In 1.34 -1.38 -0.96; In 1.21 0.10 2.32; O 0.46 0.09 -2.65; In -1.55 -1.79 1.35; O -2.15 1.72 0.73; O -0.88 -0.44 2.81; O 2.13 -1.79 1.08; Zn 2.81 1.44 -0.05; In -1.47 0.49 -2.97; Ga -3.35 0.64 -0.09; Zn -1.98 1.15 2.57", "imaginary_wavenumber_cm⁻¹": 1072}, "end": {"hydrogen_is": "a hydroxyl", "hydrogen": [{"nearest_O_Å": 0.984, "next_O_Å": 1.91, "between_those_O_Å": 2.62, "nearest_O's_metals": "In at 2.11 Å (5 O), In at 2.19 Å (5 O)", "Bader_charge_e": 0.59}]}, "end_over_the_start_eV": {"r²SCAN": 0.62, "HSE06": 0.62, "DD-PBE0": 0.65, "HISS": 0.7, "HSE06, relaxed": 0.62}, "barrier_eV": {"r²SCAN": 0.89, "HSE06": 0.92, "DD-PBE0": 0.96, "HISS": 1.07, "HSE06, relaxed": 0.91}, "barrier's_range_across_methods": {"eV": 0.18, "percent_of_their_mean": 19}, "zero-point_change_eV": -0.14, "rates": {"100 °C": {"prefactor_THz": 5600.0, "log10_of_the_rate_per_second": {"r²SCAN": 3.8, "HSE06": 3.4, "DD-PBE0": 2.7, "HISS": 1.4, "HSE06, relaxed": 3.4}, "range_in_decades": 2.4, "H's_rate_over_D's": 4.9}, "250 °C": {"prefactor_THz": 1400.0, "log10_of_the_rate_per_second": {"r²SCAN": 6.6, "HSE06": 6.3, "DD-PBE0": 5.9, "HISS": 4.9, "HSE06, relaxed": 6.4}, "range_in_decades": 1.7, "H's_rate_over_D's": 3.2}, "400 °C": {"prefactor_THz": 670.0, "log10_of_the_rate_per_second": {"r²SCAN": 8.2, "HSE06": 8.0, "DD-PBE0": 7.6, "HISS": 6.8, "HSE06, relaxed": 8.0}, "range_in_decades": 1.3, "H's_rate_over_D's": 2.5}}}, {"hop": "the proton moves to another O", "saddles_on_the_way": 2, "at_the_highest": "H turns on its O", "H_moves_Å": [3.2], "film's_change": {"furthest_move": "Zn by 3.28 Å", "move_over_0.5_Å": "1 Zn, 1 O and 2 In", "bonds_broken": "1 In–O and 2 Zn–O", "bonds_made": "3 In–O and 3 Zn–O"}, "saddle": {"its_unstable_mode_moves_most": "H", "hydrogen": [{"nearest_O_Å": 0.966, "next_O_Å": 2.22, "between_those_O_Å": 3.13, "nearest_O's_metals": "Ga at 1.92 Å (4 O), In at 2.11 Å (6 O)", "Bader_charge_e": 0.57}], "atoms_within_3.5_Å_of_the_moving_H_xyz": "H 0.00 0.00 0.00; O -0.30 0.33 -0.86; O 0.90 0.14 2.03; Zn -0.97 0.25 2.05; Ga 1.16 1.39 -1.51; O -0.98 -1.73 1.70; In 1.16 -1.94 1.35; In -2.36 0.74 -1.03; O 2.48 1.13 -0.34; O -2.34 1.42 1.46; Zn 2.47 1.26 1.73; O 2.68 -1.91 -0.11; O 0.82 3.13 -0.97", "imaginary_wavenumber_cm⁻¹": 165}, "end": {"hydrogen_is": "a hydroxyl", "hydrogen": [{"nearest_O_Å": 0.972, "next_O_Å": 2.78, "between_those_O_Å": 3.43, "nearest_O's_metals": "Ga at 2.00 Å (4 O), In at 2.18 Å (6 O), Zn at 2.25 Å (4 O)", "Bader_charge_e": 0.61}]}, "end_over_the_start_eV": {"r²SCAN": 0.77, "HSE06": 0.79, "DD-PBE0": 0.77, "HISS": 0.8, "HSE06, relaxed": 0.79}, "barrier_eV": {"r²SCAN": 1.35, "HSE06": 1.36, "DD-PBE0": 1.33, "HISS": 1.35, "HSE06, relaxed": 1.36}, "barrier's_range_across_methods": {"eV": 0.03, "percent_of_their_mean": 2}, "zero-point_change_eV": 0.02, "rates": {"100 °C": {"prefactor_THz": 0.61, "log10_of_the_rate_per_second": {"r²SCAN": -6.4, "HSE06": -6.5, "DD-PBE0": -6.2, "HISS": -6.5, "HSE06, relaxed": -6.6}, "range_in_decades": 0.4, "H's_rate_over_D's": 1.2}, "250 °C": {"prefactor_THz": 0.68, "log10_of_the_rate_per_second": {"r²SCAN": -1.1, "HSE06": -1.2, "DD-PBE0": -1.0, "HISS": -1.2, "HSE06, relaxed": -1.3}, "range_in_decades": 0.3, "H's_rate_over_D's": 1.2}, "400 °C": {"prefactor_THz": 0.72, "log10_of_the_rate_per_second": {"r²SCAN": 1.8, "HSE06": 1.7, "DD-PBE0": 1.9, "HISS": 1.7, "HSE06, relaxed": 1.7}, "range_in_decades": 0.2, "H's_rate_over_D's": 1.2}}}, {"hop": "the proton moves to another O", "saddles_on_the_way": 1, "H_moves_Å": [2.18], "film's_change": {"furthest_move": "Zn by 3.40 Å", "move_over_0.5_Å": "2 Zn, 3 O and 2 In", "bonds_broken": "1 In–O and 3 Zn–O", "bonds_made": "2 In–O and 3 Zn–O"}, "saddle": {"its_unstable_mode_moves_most": "Zn", "hydrogen": [{"nearest_O_Å": 1.006, "next_O_Å": 1.64, "between_those_O_Å": 2.58, "nearest_O's_metals": "Zn at 1.97 Å (3 O), Zn at 2.04 Å (5 O), In at 2.28 Å (5 O)", "Bader_charge_e": 0.62}], "atoms_within_3.5_Å_of_the_moving_H_xyz": "H 0.00 0.00 0.00; O 0.26 -0.27 0.93; O -0.84 -0.20 -1.40; Zn -1.68 -0.39 1.26; O 1.92 0.77 -1.11; Ga 0.47 0.82 -2.23; Zn 2.00 0.77 1.17; In 0.44 -2.47 0.36; O -1.61 -2.30 0.95; O 1.31 2.55 1.27; O 0.17 2.62 -1.80; O -2.95 0.91 0.85; O 2.04 -2.41 -0.99; In -2.77 0.10 -1.90", "imaginary_wavenumber_cm⁻¹": 92}, "end": {"hydrogen_is": "a hydroxyl", "hydrogen": [{"nearest_O_Å": 0.989, "next_O_Å": 1.77, "between_those_O_Å": 2.75, "nearest_O's_metals": "Ga at 1.87 Å (4 O), In at 2.12 Å (6 O)", "Bader_charge_e": 0.6}]}, "end_over_the_start_eV": {"r²SCAN": 0.46, "HSE06": 0.43, "DD-PBE0": 0.39, "HISS": 0.37, "HSE06, relaxed": 0.44}, "barrier_eV": {"r²SCAN": 1.55, "HSE06": 1.56, "DD-PBE0": 1.55, "HISS": 1.59, "HSE06, relaxed": 1.56}, "barrier's_range_across_methods": {"eV": 0.04, "percent_of_their_mean": 3}, "zero-point_change_eV": 0.0, "rates": {"100 °C": {"prefactor_THz": 2.2, "log10_of_the_rate_per_second": {"r²SCAN": -8.6, "HSE06": -8.7, "DD-PBE0": -8.6, "HISS": -9.2, "HSE06, relaxed": -8.7}, "range_in_decades": 0.6, "H's_rate_over_D's": 1.2}, "250 °C": {"prefactor_THz": 2.0, "log10_of_the_rate_per_second": {"r²SCAN": -2.6, "HSE06": -2.7, "DD-PBE0": -2.6, "HISS": -3.0, "HSE06, relaxed": -2.7}, "range_in_decades": 0.4, "H's_rate_over_D's": 1.2}, "400 °C": {"prefactor_THz": 1.8, "log10_of_the_rate_per_second": {"r²SCAN": 0.7, "HSE06": 0.6, "DD-PBE0": 0.7, "HISS": 0.3, "HSE06, relaxed": 0.6}, "range_in_decades": 0.3, "H's_rate_over_D's": 1.2}}}, {"hop": "the proton moves to another O", "saddles_on_the_way": 1, "H_moves_Å": [2.19], "film's_change": {"furthest_move": "Zn by 2.37 Å", "move_over_0.5_Å": "1 Zn, 1 O and 1 In", "bonds_broken": "1 In–O and 1 Zn–O", "bonds_made": "1 In–O and 2 Zn–O"}, "saddle": {"its_unstable_mode_moves_most": "H", "hydrogen": [{"nearest_O_Å": 1.196, "next_O_Å": 1.28, "between_those_O_Å": 2.4, "nearest_O's_metals": "Ga at 1.88 Å (4 O), Zn at 2.03 Å (5 O), In at 2.37 Å (5 O)", "Bader_charge_e": 0.6}], "atoms_within_3.5_Å_of_the_moving_H_xyz": "H 0.00 0.00 0.00; O 0.60 1.02 0.14; O -0.15 -1.25 0.26; Zn 1.82 -0.60 0.20; Ga -0.13 1.45 1.82; Zn -2.03 -1.53 0.67; O 1.64 -0.68 -1.97; O -0.22 1.12 -2.70; O -0.68 0.10 2.91; In 1.12 2.31 -1.78; Ga 0.22 -0.65 -3.11; In 0.05 -1.96 2.53; O -0.98 -1.92 -2.47; O 2.00 -1.28 2.27; O -1.76 2.34 1.50; O -3.29 -0.44 -0.26; In -0.03 -3.23 -0.86", "imaginary_wavenumber_cm⁻¹": 1074}, "end": {"hydrogen_is": "a hydroxyl", "hydrogen": [{"nearest_O_Å": 0.978, "next_O_Å": 2.01, "between_those_O_Å": 2.76, "nearest_O's_metals": "Ga at 1.91 Å (4 O), Zn at 2.05 Å (4 O), In at 2.60 Å (5 O)", "Bader_charge_e": 0.6}]}, "end_over_the_start_eV": {"r²SCAN": 1.53, "HSE06": 1.57, "DD-PBE0": 1.57, "HISS": 1.64}, "barrier_eV": {"r²SCAN": 2.02, "HSE06": 2.1, "DD-PBE0": 2.13, "HISS": 2.28, "HSE06, relaxed": 2.1}, "barrier's_range_across_methods": {"eV": 0.26, "percent_of_their_mean": 12}, "zero-point_change_eV": -0.11, "rates": {"100 °C": {"prefactor_THz": 490.0, "log10_of_the_rate_per_second": {"r²SCAN": -12.6, "HSE06": -13.7, "DD-PBE0": -14.1, "HISS": -16.1, "HSE06, relaxed": -13.6}, "range_in_decades": 3.5, "H's_rate_over_D's": 5.2}, "250 °C": {"prefactor_THz": 120.0, "log10_of_the_rate_per_second": {"r²SCAN": -5.4, "HSE06": -6.2, "DD-PBE0": -6.5, "HISS": -7.8, "HSE06, relaxed": -6.1}, "range_in_decades": 2.5, "H's_rate_over_D's": 3.1}, "400 °C": {"prefactor_THz": 64.0, "log10_of_the_rate_per_second": {"r²SCAN": -1.3, "HSE06": -1.9, "DD-PBE0": -2.2, "HISS": -3.2, "HSE06, relaxed": -1.9}, "range_in_decades": 1.9, "H's_rate_over_D's": 2.5}}, "notes": ["At the end, relaxing in HSE06 led to another structure, with a move of 1.0 Å, so that has no value."]}, {"hop": "the proton moves to another O", "saddles_on_the_way": 3, "at_the_highest": "H turns on its O", "H_moves_Å": [3.87], "film's_change": {"furthest_move": "Zn by 3.39 Å", "move_over_0.5_Å": "1 Zn, 3 O and 3 In", "bonds_broken": "2 In–O and 2 Zn–O", "bonds_made": "2 In–O and 3 Zn–O"}, "saddle": {"its_unstable_mode_moves_most": "H", "hydrogen": [{"nearest_O_Å": 0.964, "next_O_Å": 2.2, "between_those_O_Å": 2.92, "nearest_O's_metals": "Zn at 1.96 Å (5 O), Zn at 2.06 Å (4 O), In at 2.32 Å (5 O)", "Bader_charge_e": 0.53}], "atoms_within_3.5_Å_of_the_moving_H_xyz": "H 0.00 0.00 0.00; O -0.49 0.78 0.27; O 0.24 -1.94 1.02; Zn 1.33 1.68 0.59; In -0.53 -2.09 -0.98; Zn -2.34 0.37 -0.25; In -0.75 0.19 2.50; O 2.61 0.37 -0.06; O 1.28 0.63 2.32; O 1.01 1.59 -2.21; In 2.22 -1.26 1.40; O 1.12 -1.77 -2.15; O -2.45 -1.69 -0.41; O -1.88 0.39 -2.36; O -2.67 -0.04 1.88; In 2.54 0.23 -2.27; Ga -0.57 1.46 -3.12", "imaginary_wavenumber_cm⁻¹": 292}, "end": {"hydrogen_is": "a hydroxyl", "hydrogen": [{"nearest_O_Å": 0.97, "next_O_Å": 2.1, "between_those_O_Å": 2.76, "nearest_O's_metals": "In at 2.19 Å (5 O), In at 2.27 Å (6 O), In at 2.27 Å (6 O)", "Bader_charge_e": 0.54}]}, "end_over_the_start_eV": {"r²SCAN": 0.7, "HSE06": 0.65, "DD-PBE0": 0.6, "HISS": 0.55, "HSE06, relaxed": 0.66}, "barrier_eV": {"r²SCAN": 2.05, "HSE06": 2.12, "DD-PBE0": 2.14, "HISS": 2.29, "HSE06, relaxed": 2.11}, "barrier's_range_across_methods": {"eV": 0.23, "percent_of_their_mean": 11}, "zero-point_change_eV": -0.01, "rates": {"100 °C": {"prefactor_THz": 1.6, "log10_of_the_rate_per_second": {"r²SCAN": -15.6, "HSE06": -16.5, "DD-PBE0": -16.8, "HISS": -18.7, "HSE06, relaxed": -16.3}, "range_in_decades": 3.2, "H's_rate_over_D's": 1.3}, "250 °C": {"prefactor_THz": 1.5, "log10_of_the_rate_per_second": {"r²SCAN": -7.6, "HSE06": -8.3, "DD-PBE0": -8.5, "HISS": -9.9, "HSE06, relaxed": -8.2}, "range_in_decades": 2.3, "H's_rate_over_D's": 1.3}, "400 °C": {"prefactor_THz": 1.5, "log10_of_the_rate_per_second": {"r²SCAN": -3.2, "HSE06": -3.7, "DD-PBE0": -3.9, "HISS": -5.0, "HSE06, relaxed": -3.7}, "range_in_decades": 1.8, "H's_rate_over_D's": 1.3}}}]}, {"charge": "−1", "start": {"hydrogen_is": "H on metal", "hydrogen": [{"nearest_O_Å": 2.658, "its_metals": "In at 1.72 Å (4 O)", "Bader_charge_e": -0.32}]}, "search": "42 relaxations at neighbouring places, 16 NEBs and 23 saddles", "ionising": "It can give electrons to the conduction band, as it becomes a hydroxyl. In r²SCAN the lowest such way found has its top 0.82 eV over the start. That is only an upper bound, and has no rate, since the band lies well over its true edge at this k-point.", "hops": [{"hop": "H moves among the metals", "saddles_on_the_way": 1, "H_moves_Å": [2.9], "film's_change": {"furthest_move": "In by 0.42 Å", "bonds_broken": "1 Zn–O"}, "saddle": {"its_unstable_mode_moves_most": "H", "hydrogen": [{"nearest_O_Å": 2.118, "its_metals": "In at 1.71 Å (4 O)", "Bader_charge_e": -0.31}], "atoms_within_3.5_Å_of_the_moving_H_xyz": "H 0.00 0.00 0.00; In 0.10 -1.43 0.93; O -1.52 1.27 -0.75; Zn -1.65 1.09 1.20; O 2.03 -1.37 -0.26; Ga 0.01 2.04 -1.41; O 1.47 2.01 -0.27; O -1.90 -0.80 1.63; Zn 1.49 2.00 1.85; O -0.40 1.98 2.37; In 3.02 0.58 -0.51; O 0.79 -1.57 2.90", "imaginary_wavenumber_cm⁻¹": 304}, "end": {"hydrogen_is": "H on metal", "hydrogen": [{"nearest_O_Å": 2.416, "its_metals": "In at 1.79 Å (4 O), Zn at 1.82 Å (4 O), Zn at 2.20 Å (4 O)", "Bader_charge_e": -0.44}]}, "end_over_the_start_eV": {"r²SCAN": 0.23, "HSE06": 0.28, "DD-PBE0": 0.29, "HISS": 0.37, "HSE06, relaxed": 0.26}, "barrier_eV": {"r²SCAN": 0.45, "HSE06": 0.49, "DD-PBE0": 0.51, "HISS": 0.61, "HSE06, relaxed": 0.48}, "barrier's_range_across_methods": {"eV": 0.16, "percent_of_their_mean": 31}, "zero-point_change_eV": -0.04, "rates": {"100 °C": {"prefactor_THz": 25.0, "log10_of_the_rate_per_second": {"r²SCAN": 7.3, "HSE06": 6.7, "DD-PBE0": 6.5, "HISS": 5.2, "HSE06, relaxed": 6.9}, "range_in_decades": 2.1, "H's_rate_over_D's": 1.3}, "250 °C": {"prefactor_THz": 22.0, "log10_of_the_rate_per_second": {"r²SCAN": 9.0, "HSE06": 8.6, "DD-PBE0": 8.4, "HISS": 7.5, "HSE06, relaxed": 8.7}, "range_in_decades": 1.5, "H's_rate_over_D's": 1.3}, "400 °C": {"prefactor_THz": 21.0, "log10_of_the_rate_per_second": {"r²SCAN": 9.9, "HSE06": 9.6, "DD-PBE0": 9.5, "HISS": 8.8, "HSE06, relaxed": 9.7}, "range_in_decades": 1.2, "H's_rate_over_D's": 1.3}}}, {"hop": "H moves among the metals", "saddles_on_the_way": 2, "H_moves_Å": [2.73], "film's_change": {"furthest_move": "O by 1.42 Å", "move_over_0.5_Å": "4 O and 1 In", "bonds_broken": "2 Ga–O and 1 Zn–O", "bonds_made": "2 In–O and 1 Zn–O"}, "saddle": {"its_unstable_mode_moves_most": "H", "hydrogen": [{"nearest_O_Å": 2.461, "its_metals": "Ga at 1.69 Å (4 O), In at 2.39 Å (5 O)", "Bader_charge_e": -0.45}], "atoms_within_3.5_Å_of_the_moving_H_xyz": "H 0.00 0.00 0.00; Ga -0.03 1.65 -0.37; In 0.08 -1.28 2.01; O -1.76 1.65 0.48; O 1.84 -1.42 0.83; O 1.51 1.99 0.74; O 0.19 -0.98 -2.63; O -0.10 1.80 -2.26; In 3.01 0.54 0.48; O -0.18 0.70 3.01; Zn -1.90 0.92 2.26; O -2.02 -1.16 2.38; Ga 2.00 -1.13 -2.45", "imaginary_wavenumber_cm⁻¹": 58}, "end": {"hydrogen_is": "H on metal", "hydrogen": [{"nearest_O_Å": 2.416, "its_metals": "Ga at 1.63 Å (4 O), In at 2.21 Å (6 O)", "Bader_charge_e": -0.46}]}, "end_over_the_start_eV": {"r²SCAN": 0.54, "HSE06": 0.58, "DD-PBE0": 0.58, "HISS": 0.62, "HSE06, relaxed": 0.58}, "barrier_eV": {"r²SCAN": 0.83, "HSE06": 0.92, "DD-PBE0": 0.93, "HISS": 0.99, "HSE06, relaxed": 0.91}, "barrier's_range_across_methods": {"eV": 0.16, "percent_of_their_mean": 17}, "zero-point_change_eV": -0.02, "rates": {"100 °C": {"prefactor_THz": 5.2, "log10_of_the_rate_per_second": {"r²SCAN": 1.5, "HSE06": 0.3, "DD-PBE0": 0.1, "HISS": -0.7, "HSE06, relaxed": 0.5}, "range_in_decades": 2.1, "H's_rate_over_D's": 1.2}, "250 °C": {"prefactor_THz": 4.7, "log10_of_the_rate_per_second": {"r²SCAN": 4.6, "HSE06": 3.8, "DD-PBE0": 3.7, "HISS": 3.1, "HSE06, relaxed": 3.9}, "range_in_decades": 1.5, "H's_rate_over_D's": 1.1}, "400 °C": {"prefactor_THz": 4.4, "log10_of_the_rate_per_second": {"r²SCAN": 6.4, "HSE06": 5.7, "DD-PBE0": 5.7, "HISS": 5.2, "HSE06, relaxed": 5.9}, "range_in_decades": 1.2, "H's_rate_over_D's": 1.1}}}]}], "note_on_the_runs": "A run of rough relaxations has up to four, with the time of all and the steps of the longest.", "run_times": ["rough r²SCAN relaxations of a search, in our DFT code, 20 runs (169 atoms): 108 to 490 s each on 8 vCPUs (AMD EPYC).", "rough r²SCAN bands, with their saddles and descents, in our DFT code, 53 runs (169 atoms): 155 to 2,651 s each on 8 vCPUs (AMD EPYC, Intel Xeon).", "r²SCAN saddle search and single point, in our DFT code, 8 runs (169 atoms): 193 to 473 s each on 8 vCPUs (AMD EPYC, Intel Xeon).", "a rough r²SCAN saddle and its descents, in our DFT code, 2 runs (169 atoms): 239 to 498 s each on 4 vCPUs (AMD EPYC, AMD EPYC 9755).", "single points in HSE06, DD-PBE0, HISS, with the search for lower states, in our DFT code, 5 runs (169 atoms): 39 to 46 s each on one H100.", "HSE06 saddle search and single point, in our DFT code, 2 runs (169 atoms): 31 to 43 s each on one H100.", "r²SCAN relaxation and single point, in our DFT code, 7 runs (169 atoms): 190 to 315 s each on 8 vCPUs (AMD EPYC, Intel Xeon).", "HSE06 relaxation and single point, in our DFT code, 3 runs (169 atoms): 24 to 47 s each on one H100.", "the whole cell's rough r²SCAN force constants, by finite differences, in our DFT code, 7 runs (169 atoms): 167 to 227 s each on one H200.", "the whole cell's rough r²SCAN force constants, by finite differences, in our DFT code, 2 runs (169 atoms): 185 to 194 s each on one H100.", "single points in HSE06, DD-PBE0, HISS, with the search for lower states, in our DFT code, 9 runs (169 atoms): 39 to 60 s each on one H200.", "HSE06 saddle search and single point, in our DFT code, 5 runs (169 atoms): 27 to 41 s each on one H200.", "HSE06 relaxation and single point, in our DFT code, 4 runs (169 atoms): 21 to 30 s each on one H200."]}